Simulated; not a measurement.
{"formula": "Ba2RuAgN", "space_group": "P4/mmm", "property": "relaxed structure and formation energy", "method": {"name": "r²SCAN+rVV10", "program": "dft"}, "notes": ["A learned potential took the relaxation's first steps, and DFT finished it. No distortion of lower symmetry was looked for, except any that an order of spins or orbitals brings, so the crystal may be unstable against one.", "The hull is built from a list of measured and predicted phases of these elements, in the same method. Most of those were relaxed by a learned potential and then loosely by DFT, which in a few left the potential's cell as it was.", "In our tests the cohesive energies of 22 transition metals missed by 0.4 eV per atom on average, and a compound carries its elements' errors in proportion.", "The states at the Fermi level are averaged over about 0.1 eV.", "The formation energy is relative to bcc Ba, hcp Ru, fcc Ag and N₂ molecules.", "Our list of phases has no other structure of this formula, so none was compared."], "structure": {"cell": {"a": 5.741, "c": 3.784}, "sites": [["Ba", "2e", 0, 0.5, 0.5], ["Ru", "1a", 0, 0, 0], ["Ag", "1c", 0.5, 0.5, 0], ["N", "1b", 0, 0, 0.5]], "relaxed_in": "r²SCAN+rVV10", "before_relaxation": {"source": "a calculated one from the Alexandria database", "space_group": "P4/mmm", "cell": {"a": 5.865, "c": 3.822}, "sites": [["Ba", "2e", 0, 0.5, 0.5], ["Ru", "1a", 0, 0, 0], ["Ag", "1c", 0.5, 0.5, 0], ["N", "1b", 0, 0, 0.5]]}}, "values": {"formation_energy_eV_per_atom": -0.388, "energy_above_hull_meV_per_atom": 50, "cohesive_energy_eV_per_atom": 4.21, "band_gap_eV": 0.0, "states_at_fermi_level_per_eV_per_atom": 0.41, "unenhanced_sommerfeld_coefficient_mJ_per_K2_per_mol_of_atoms": 0.96, "density_g_per_cm3": 6.62, "volume_Å3_per_atom": 24.95, "magnetic_order": "none", "dimensions_of_bonding": 3, "is_polar": false, "nearest_neighbours_Å": {"Ru–N": 1.89, "Ba–N": 2.87, "Ba–Ag": 3.44}, "neighbours": {"Ba": "2 N at 2.87 Å (180° apart), 4 Ru at 3.44 Å and 4 Ag at 3.44 Å", "Ru": "2 N at 1.89 Å (180° apart) and 8 Ba at 3.44 Å", "Ag": "8 Ba at 3.44 Å and 2 Ag at 3.78 Å", "N": "2 Ru at 1.89 Å (180° apart) and 4 Ba at 2.87 Å [NRu₂Ba₄ octahedron]"}, "shortest_distances_of_other_pairs_Å": {"Ba–Ba": 3.78, "Ru–Ru": 3.78}, "lowest_mixture_of_other_formulas": [{"formula": "BaAg2", "space_group": "Imma", "share_of_atoms": 0.3, "formation_energy_eV_per_atom": -0.259, "structure_is_from": "the Materials Project"}, {"formula": "Ba2N", "space_group": "R-3m", "share_of_atoms": 0.3, "formation_energy_eV_per_atom": -0.637, "structure_is_from": "the Materials Project"}, {"formula": "Ba3RuN3", "space_group": "P6_3/m", "share_of_atoms": 0.233, "formation_energy_eV_per_atom": -0.725, "structure_is_from": "the Materials Project"}, {"formula": "Ru", "share_of_atoms": 0.167}], "energy_above_that_mixture_meV_per_atom": 50}, "notes_on_the_results": {"notes": ["No lower state came from starting with parallel or opposed spins."], "on_the_method": {"known_error": "On compounds with a large volume per atom in our tests, it missed measured formation enthalpies by 0.06 eV per atom and volumes by 1.7% on average. Its competing phases and elements may have used any of our builds. Put on one zero, their energies agreed within 0.13 meV per atom in nine of ten, but about one magnetic run in fifty ended in another state."}}, "run_times": {"relaxation_and_ground_state": ["The learned potential PET-MAD, first guess at the structure, which DFT may not use (5 atoms): 9 s on 4 vCPUs (Intel Xeon).", "r²SCAN+rVV10 single point, 12 runs: from 7 s (5 atoms, 250 k-points, light settings) to 17 s (10 atoms, 126 k-points, spin-polarised, light settings) on 4 vCPUs (AMD EPYC), summing to 2.1 min.", "r²SCAN+rVV10 single point (10 atoms, 160 k-points, spin-polarised, light settings): 12 s on 16 vCPUs (AMD EPYC).", "r²SCAN+rVV10 relaxation (5 atoms, 300 k-points, 5 steps): 15 s on 4 vCPUs (AMD EPYC).", "r²SCAN+rVV10 single point with band energies (5 atoms, 350 k-points, bands at 165 k-points): 11 s on 4 vCPUs (AMD EPYC).", "Together these used 14 vCPU-minutes."]}}